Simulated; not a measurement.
{"molecule": "Ge(OEt)3", "what": "The cross section and rate for the ionisation of triethoxogermanium by electrons, with its polarisability, in the gas", "formula": "C6H15GeO3", "ligands": {"OEt": "ethoxo"}, "about": "Each species is calculated as one molecule in vacuum, in its lowest form found. Molecules are chosen to fill series, and some have never been made.", "series": ["The ions of M(OEt)3, in the gas", "The ions of GeX3, in the gas", "The ions of GeCl₃₋ₙ(OEt)ₙ, in the gas", "The ions of Ge(OEt)ₙ, in the gas"], "method": {"structure": "The lowest form found of the neutral, a doublet, from starts that the learned potential OrbMol-v2 proposed. It was relaxed in ωB97X-D3(BJ), in PySCF.", "cross_section": "The binary-encounter-Bethe (BEB) model of Kim and Rudd (Phys. Rev. A 50, 3954), a formula with no fitted constant, on the binding and kinetic energies of Hartree–Fock orbitals from PySCF 2.15.1. Those are in def2-TZVP. The level with the largest share (96%) of the orbital that ωB97X-D3(BJ)'s ion lacks is moved to ωB97M-V's vertical ionisation energy, as is any that lies above that, and the others keep Hartree–Fock's energies, which are often too deep. The rates depend strongly on those levels, so they're rougher than the peak. It's the total over all the ions that a collision gives, but leaves out excitation followed by autoionisation. Orbitals of like energies are listed together. Atoms beyond Ne have that basis uncontracted, and SBKJC core potentials, after Huo and Kim (Chem. Phys. Lett. 319, 576). Ionisation from those cores is left out.", "on_G₀W₀'s_levels": "The same sum, on ωB97X-D3(BJ)'s orbitals in that basis, with their binding energies from PySCF's G₀W₀ (density-fitted, by analytic continuation), and with no level moved. Each estimates a band of the photoelectron spectrum, without spin–orbit coupling, though beyond about 20 eV a real band often breaks up into satellites. Levels that DFT puts deeper than 40 eV only keep DFT's energies, and are marked so. A level's make-up is Löwdin's, in the free atoms' orbitals. Each spin has levels of its own, which only roughly stand for the ion's multiplets.", "dipole_and_polarisability": "ωB97M-V without its VV10 term, in PySCF, with all electrons in x2c-TZVPPall and diffuse functions. The polarisability is the electronic part alone, from the dipole in small static fields."}, "checks_against_measurements": ["On 13 measured peak cross sections of main-group molecules (etchants, CO2 and halides of Si, Ga, Ge and Sn), BEB on Hartree–Fock's levels is off by a mean of 1.54 Å² (20.6%), and it misses the limits that were set beforehand (20% in values, 50% in their differences, and 85% of those with the right sign). Its mean signed error is -9.8%, and its largest is 3.71 Å². Its differences between related molecules are 38% off, and 10 of the 11 that are clearly not zero have the right sign. On those 13, BEB on G₀W₀'s levels is off by 22.7%, and misses the limits too. On 7 more (alcohols, oxides of nitrogen and C2H2), which are too few to judge, the two are off by 12.5% and 20.6%, or 16.1% and 19.5% with a rough value for SiMe4.", "The rates, and the cross sections away from the peak, aren't checked.", "On 240 measured photoelectron bands up to 20 eV, of 50 small closed-shell molecules with no metal (matched in order), G₀W₀ is off by a mean of 0.24 eV (1.6%) and at most 1.0 eV, which passes the limit of 3% that was set beforehand. On 58 measured first bands of closed shells, many with heavy atoms, G₀W₀ is off by a mean of 0.15 eV (1.3%) and at most 0.5 eV, which passes the limit of 3% that was set beforehand. Radicals' aren't checked.", "On 16 measured polarisabilities (of hydrides, halides, three metallocenes and OsO4), ωB97M-V is off by a mean of 0.31 Å³ (3.6%), which passes the limit of 6% that was set beforehand, as do its trends. It had no case like this one, so this counts as unchecked."], "vertical_ionisation_energy_eV": {"ωB97M-V": 8.11, "PBE0-D3(BJ)": 7.97, "r²SCAN-D4": 7.81, "B2GP-PLYP-D3(BJ)": 7.91}, "Hartree–Fock_orbitals_[binding_eV,kinetic_eV,electrons]": [[9.6, 38.4, 1, "moved to the ionisation energy"], [11.8, 53.1, 4], [12.0, 46.6, 2], [12.5, 45.1, 3], [12.7, 39.1, 1], [12.7, 43.4, 1], [13.1, 33.4, 1], [14.1, 33.7, 6], [14.4, 34.0, 4], [14.8, 37.9, 1], [15.2, 37.5, 1], [15.5, 43.8, 4], [16.1, 38.4, 2], [16.9, 35.4, 4], [17.1, 37.5, 2], [17.8, 31.9, 2], [18.1, 35.5, 2], [19.3, 35.8, 1], [20.0, 35.4, 1], [22.6, 38.3, 5], [23.0, 36.8, 1], [27.2, 39.2, 6], [35.9, 69.7, 4], [36.6, 65.5, 2], [306.0, 436.0, 12], [559.1, 794.5, 6]], "BEB_cross_section_Å²": {"10 eV": 0.186, "12 eV": 0.395, "15 eV": 1.9, "20 eV": 6.46, "30 eV": 14.0, "50 eV": 20.9, "70 eV": 22.7, "100 eV": 22.6, "200 eV": 18.5, "500 eV": 11.0, "1000 eV": 6.74}, "its_peak": {"eV": 82, "Å²": 22.9}, "BEB_rate_coefficient_for_Maxwellian_electrons_m³_per_s": {"kT = 2 eV": {"value": 3.7e-16, "with_the_methods'_highest_and_lowest_ionisation_energies": [3.7e-16, 4.1e-16]}, "kT = 3 eV": {"value": 3.2e-15, "with_the_methods'_highest_and_lowest_ionisation_energies": [3.2e-15, 3.3e-15]}, "kT = 5 eV": {"value": 2.3e-14, "with_the_methods'_highest_and_lowest_ionisation_energies": [2.3e-14, 2.4e-14]}, "kT = 10 eV": {"value": 1.4e-13, "with_the_methods'_highest_and_lowest_ionisation_energies": [1.4e-13, 1.4e-13]}}, "on_G₀W₀'s_levels": {"G₀W₀_levels_[binding_eV,kinetic_eV,electrons,make-up]": [[8.4, 43.6, 1, "42% O 2p, 24% Ge 4s"], [10.2, 57.9, 2, "72% O 2p"], [10.5, 57.7, 2, "69% O 2p"], [11.0, 49.5, 3, "55% O 2p"], [11.3, 48.6, 3, "50% O 2p, 22% C 2p"], [11.8, 41.1, 1, "32% H 1s, 30% C 2p"], [12.1, 34.8, 1, "36% C 2p, 29% H 1s"], [13.2, 34.9, 6, "46% C 2p, 34% H 1s"], [13.5, 33.1, 4, "47% C 2p, 33% H 1s"], [13.9, 36.4, 2, "42% C 2p, 22% H 1s"], [14.1, 41.8, 4, "57% C 2p, 29% O 2p"], [14.7, 37.2, 2, "52% C 2p, 26% O 2p"], [15.6, 31.2, 2, "55% C 2p, 23% H 1s"], [15.7, 36.6, 4, "48% C 2p, 28% O 2p"], [16.4, 33.8, 4, "45% C 2p, 29% O 2p"], [17.8, 35.8, 2, "30% O 2p, 28% C 2p"], [20.3, 39.7, 5, "31% C 2s, 30% H 1s"], [20.7, 37.5, 1, "29% C 2s, 24% H 1s"], [23.9, 40.6, 6, "51% C 2s, 25% H 1s"], [30.3, 69.8, 4, "64% O 2s"], [30.9, 64.7, 2, "62% O 2s"], [280.0, 435.5, 12, "99% C 1s", "DFT's"], [522.8, 793.8, 6, "100% O 1s", "DFT's"]], "BEB_cross_section_Å²": {"10 eV": 0.132, "12 eV": 0.767, "15 eV": 3.11, "20 eV": 8.74, "30 eV": 17.3, "50 eV": 24.6, "70 eV": 26.3, "100 eV": 25.9, "200 eV": 20.8, "500 eV": 12.4, "1000 eV": 7.51}, "its_peak": {"eV": 78, "Å²": 26.4}, "BEB_rate_coefficient_for_Maxwellian_electrons_m³_per_s": {"kT = 2 eV": 5.2e-16, "kT = 3 eV": 4.5e-15, "kT = 5 eV": 3.1e-14, "kT = 10 eV": 1.7e-13}, "agreement": "Its first level, at 8.41 eV, is 4% above ωB97M-V's vertical ionisation energy. Its peak is 15% above that on Hartree–Fock's levels, and its rate at kT = 3 eV is 42% above theirs."}, "in_ωB97M-V": {"dipole_moment_D": 0.44, "mean_polarisability_Å³": 18.1}, "atoms_in_ωB97X-D3(BJ)_Å": "Ge 0.000 0.000 0.000; C -0.254 3.398 -1.184; C 0.452 2.159 -1.710; O -0.317 0.982 -1.449; H -1.257 3.486 -1.630; H 0.320 4.305 -1.436; H -0.360 3.343 -0.090; H 1.460 2.079 -1.264; H 0.586 2.220 -2.803; C -1.281 1.120 3.179; C 0.103 0.722 2.694; O 0.309 1.130 1.338; H -1.409 0.849 4.240; H -2.055 0.608 2.589; H -1.424 2.207 3.079; H 0.246 -0.368 2.803; H 0.885 1.212 3.298; C -3.398 -0.526 -1.102; C -2.287 -1.461 -0.653; O -1.505 -0.866 0.386; H -4.036 -0.251 -0.248; H -4.026 -1.013 -1.865; H -2.973 0.394 -1.532; H -1.653 -1.739 -1.514; H -2.706 -2.397 -0.245", "run_times": ["ωB97X-D3(BJ) relaxations of a neutral species, with its vibrations, and its single points in four functionals and with spin–orbit coupling, and its ions at that structure, its Hartree–Fock orbitals and its dipole in small fields, in PySCF (25 atoms): 1,946 s on 16 vCPUs (AMD EPYC).", "ωB97X-D3(BJ) single points of a neutral and its cation, with the neutral's Hartree–Fock orbitals and G0W0 levels, in PySCF (25 atoms): 541 s on 16 vCPUs (Intel Xeon)."]}